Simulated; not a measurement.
{"formula": "AlN0.933Sb0.067", "space_group": "P6_3mc", "property": "random alloy", "of": {"alloy": "AlN1-xSbx", "x": 0.067}, "method": {"name": "r²SCAN on a special quasirandom cell of 120 atoms, at 0 K and without the entropy of mixing; the gap is HSE06's without spin–orbit coupling, self-consistent on one k-point, plus what a dense mesh adds in the end members, and with degenerate band edges averaged", "program": "The DFT code, and icet 4.0 for the arrangement", "known_error": "In our tests on 14 alloys of tetrahedral semiconductors, the gap (with spin–orbit coupling, where that was calculated) was on average 0.2 eV narrower than the measured one (mostly at low temperature)."}, "notes": ["In our tests two codes' mixing energies differed by up to 1.3 meV per atom, which here would be 0.04 eV in the interaction parameter.", "The cell holds only 4 Sb atoms, so it is a rough stand-in for a random alloy.", "The distances are means over each shared site's 4 nearest atoms.", "Our list of phases has no other structure of this formula, so none was compared."], "caution": "Some of these results are doubtful; see the notes after them.", "values": {"band_gap_eV": 2.05, "band_gap_with_spin_orbit_eV": 2.04, "gap_type": null, "bowing_at_this_x_eV": null, "end_members_gaps_in_this_structure_eV": {"AlN": 5.6, "AlSb": 1.62}, "mixing_energy_meV_per_atom": 195.5, "interaction_parameter_eV_per_shared_site": 6.284, "formation_energy_eV_per_atom": -1.344, "density_g_per_cm3": 3.56, "volume_Å3_per_atom": 11.24, "volume_above_vegards_law_percent": -0.5, "mean_nearest_neighbour_distances_Å": {"Al–N": 1.92, "Al–Sb": 2.42}}, "structure": {"cell": {"a": 3.186, "c": 5.115}, "sites": [["Al", "2b", "1/3", "2/3", 0], [{"N": 0.933, "Sb": 0.067}, "2b", "1/3", "2/3", 0.3816]], "relaxed_in": "r²SCAN", "starting_structure": "one between the relaxed AlN and AlSb, both begun in the structure of AlN, which is a measured one from the Crystallography Open Database"}, "ground_state": {"method": "r²SCAN", "program": "dft", "energy_above_hull_meV_per_atom": 195}, "notes_on_the_results": {"notes": ["The valence top has only 4% of its weight at Γ. So the gap is neither direct nor indirect, and may be that of an impurity level within AlN's gap.", "The bowing has no value, since a band edge is unlike the end members'. Taken as they stand, the gaps would give 52.76 eV.", "The structure is the supercell's average, in AlN's symmetry, and the atoms lie up to 0.73 Å from its sites. A learned potential took the relaxation's first steps, and DFT finished it.", "The formation energy is relative to fcc Al, N₂ molecules and rhombohedral Sb."]}, "run_times": {"this_property": ["r²SCAN single point, 6 runs (4 atoms): from 4 s (320 k-points, spin-polarised) to 12 s (240 k-points) on 4 vCPUs, summing to 42 s.", "r²SCAN relaxation, 2 runs (4 atoms, 5 steps): 5 s (320 k-points) and 6 s (108 k-points) on 4 vCPUs.", "r²SCAN relaxation (120 atoms, 2×2×2 k-mesh, 6 steps): 58 s on 16 vCPUs (AMD EPYC).", "r²SCAN single point with band energies, 6 runs (4 atoms): from 4 s to 7 s (both of those: 30 k-points, bands at 4 k-points) on 4 vCPUs, summing to 35 s.", "r²SCAN single point with band energies (120 atoms, 1 k-point, bands at 1 k-point): 16 s on 16 vCPUs (AMD EPYC).", "The learned potential PET-MAD, first guess at the structure, which DFT may not use (4 atoms): 10 s on 4 vCPUs (Intel Xeon).", "The learned potential PET-MAD, relaxations of the shaken end members, with the choice of their supercell (120 atoms): 70 s on 4 vCPUs (AMD EPYC).", "HSE06 single point with band energies, 4 runs (4 atoms, bands at 4 k-points): from 6 s to 19 s (both of those: 144 k-points) on 16 vCPUs (AMD EPYC), summing to 51 s.", "icet and the learned potential PET-MAD, search for a special quasirandom structure, and its relaxation to start DFT from (120 atoms): 49 s on 4 vCPUs (Intel Xeon).", "r²SCAN+SOC single point with band energies, 2 runs (4 atoms, 30 k-points, bands at 4 k-points): 6 to 10 s each on 4 vCPUs (AMD EPYC).", "r²SCAN+SOC single point with band energies (120 atoms, 1 k-point, bands at 1 k-point): 35 s on 16 vCPUs (AMD EPYC).", "HSE06 single point with unfolded bands (120 atoms, 1 k-point, bands at 1 k-point): 4.2 min on 16 vCPUs (AMD EPYC).", "Together these used 2.1 vCPU-hours.", "Its runs, timed or not, include those on its pure end members."]}}